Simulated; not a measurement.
{"formula": "Tl2InCl3", "space_group": "Cmcm", "property": "band gap", "method": {"name": "HSE06, without phonons or spin–orbit coupling, but for the values that name the coupling", "program": "dft", "known_error": "In our tests on ten halides of Tl or Pb, HSE06 without spin–orbit coupling missed the measured gap by 0.3 eV on average, either way."}, "notes": ["HSE06's band edges were sought on its k-mesh, at points where the ground state's bands lie at or near their edges, and where its own levels pointed to a narrower gap. So a place that symmetry doesn't fix is usually taken from those bands, and is only rough.", "The change that spin–orbit coupling makes to the gap is from HSE06 made self-consistent with it.", "In our tests on five halides of Tl or Pb, HSE06's gap with the coupling was 0.4 to 1.0 eV narrower than the measured one.", "Coordinates of k are in the reciprocal axes of the conventional cell."], "caution": "The crystal's structure or ground state is in some doubt; see the notes after the results.", "values": {"band_gap_eV": 2.96, "gap_type": "direct", "valence_top_at": "near k = (0.5, 0.5, 0.4)", "conduction_bottom_at": "near k = (0.5, 0.5, 0.4)", "least_direct_gap_eV": 2.96, "band_gap_with_spin_orbit_eV": 2.76, "least_direct_gap_with_spin_orbit_eV": 2.76}, "structure": {"cell": {"a": 18.396, "b": 6.506, "c": 6.087}, "sites": [["Tl", "8g", 0.1627, 0.2926, 0.25], ["In", "4c", 0, 0.7299, 0.25], ["Cl", "4c", 0, 0.1465, 0.25], ["Cl", "8g", 0.1676, 0.8202, 0.25]], "relaxed_in": "r²SCAN+rVV10", "starting_structure": "a calculated one from the Alexandria database"}, "ground_state": {"method": "r²SCAN+rVV10", "program": "dft", "energy_above_hull_meV_per_atom": 48, "band_gap_eV": 2.53, "band_gap_with_spin_orbit_eV": 2.32, "magnetic_order": "none"}, "notes_on_the_results": {"notes": ["The remaining notes are on the crystal's structure and ground state.", "The crystal's relaxation moved far from the starting structure.", "Another structure of this formula, one from Alexandria in space group Cmc2_1, lies 20 meV per atom below the crystal."]}, "run_times": {"this_property": ["HSE06 single point with band energies, 2 runs (12 atoms): 24 s (24 k-points, bands at 5 k-points) and 24 s (15 k-points, bands at 3 k-points) on 16 vCPUs (Intel Xeon).", "HSE06+SOC single point with band energies (12 atoms, 15 k-points, bands at 3 k-points): 2.3 min on 16 vCPUs (Intel Xeon).", "Together these used 50 vCPU-minutes."]}}